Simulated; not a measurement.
{"title": "Selective deposition: binding and first reactions of ethanedithiol [1,2-ethanedithiol] on amorphous Si₃N₄ with 4.3 NH₂ and 4.3 NH per nm²", "notation": "A star marks what is bound to the surface.", "series": [{"series": "Selective deposition: ethanedithiol [1,2-ethanedithiol] on each surface", "what_changes": "the surface"}, {"series": "Selective deposition: each inhibitor on amorphous Si₃N₄ with 4.3 NH₂ and 4.3 NH per nm²", "what_changes": "the inhibitor"}], "method": {"slab": "The slab was cut from a glass that learned NEP potentials quenched from the melt, and that r²SCAN+rVV10 relaxed to zero stress. Its lower part is held, and the cut bonds there are capped with H. The learned PET-MAD-S 1.6 annealed both the glass and the slab's top, and r²SCAN+rVV10 then chose among several forms. For this record DFT relaxed all but the 39 held atoms of the slab's 105 (Si₃₁N₄₆H₂₈), in a periodic cell of 10.73 by 10.87 Å at 87° (1.16 nm²) that is 27.5 Å high.", "dft": "Plane-wave PAW DFT, with a cutoff of 510 eV (around which the plane waves fade out), the Γ point alone, Gaussian smearing of 0.01 eV and a dipole correction. Each gas is one molecule in a box, at the same cutoff. Structures were converged on r²SCAN+rVV10's own forces, to 0.03 eV/Å unless a doubt says otherwise, by our optimiser, in which a learned potential only chooses the next point. Each energy is then a single point with a search for lower electronic states, magnetic ones included. The values in HSE06-D3(BJ), optB88-vdW, rev-vdW-DF2 and ωB97M-V are such single points on r²SCAN+rVV10's structures, and not those methods' own minima or saddles.", "search_for_poses": "Poses of the whole molecule were proposed by the learned potential PET-MAD-S 1.6.0 and another learned potential, from 240 starts and by brief heating. DFT relaxed 7 of the lowest. The bound state is the lowest that stayed whole, of those and of the reactions' own starts, and a lower one may exist.", "search_for_reactions": "The sorts of reaction were chosen by rule, from the molecule's groups and the face's sites. Each was searched with the potential PET-MAD (PET-MAD-S 1.6, learned from r²SCAN without spin), with D3(BJ) added, from many docked starts at a few sites of each kind and from the lowest poses, by climbing from half-made bonds and by driving them. A second search with a learned potential proposed further paths. DFT followed the likeliest paths of the likeliest sorts, going by their tops and by how firmly their products are held. A product is its own path's, and a lower one may lie at another site. A saddle has a negative curvature in DFT, and was followed down on both sides. No barrier was searched for between the gas, the bound state and a path's own start. A lower path, or another reaction altogether, may exist.", "warnings": "The optimiser's points go through the program's interface for dynamics, which can warn of a trajectory's energy whenever the search jumps to an unrelated structure. A real change of electronic state at a given structure shows against its single point, and is then listed as a doubt.", "states": "All of these are r²SCAN+rVV10's, unless a key names another method. An atom's number is its place in the cell, and a bonded neighbour is any atom within about 1.3 times the sum of the covalent radii, which at a saddle can be a mere contact. Energies count from the surface before the step, with any arriving gas far away. An imaginary wavenumber is from DFT's curvature along a direction that the optimiser's model gave, so its size is a lower limit. A slab's gap and edges are those of the whole thin slab at its k-points, surface states and underside included, so they aren't the material's own. Where a molecule has no bound empty level, its LUMO is a state of its box. The dipole is the whole cell's, and is positive where its positive end is on top. Lists of vibrations hold the other atoms still, and so can give a smaller imaginary one. Positions are those of the molecule and the atoms that hold it, with the vacuum along +z."}, "known_errors": ["This method's transition states missed our check against measurements: r²SCAN+rVV10 put 18 of 19, mostly of small molecules on silicon and metals, lower against the gas than experiments do, and was off by 0.38 eV on average (76% of their mean size, or 3.7 decades in a rate at 250 °C), and rev-vdW-DF2 by 0.30 eV (59%). A second check judged r²SCAN+rVV10's mean errors by pass marks that we fixed beforehand. Its measurements are mostly of small molecules, and its desorptions mostly of weakly bound ones, near 200 K. The 55 free-energy barriers to desorption from metals were 22% off, mostly too high, which passes, but is no better than guessing one value for all (rev-vdW-DF2 was 30% off, mostly too low, and misses). Without Au and Ag r²SCAN+rVV10's error is 32%, which would miss. The 31 on bare oxides and graphite were 18% off, which passes (rev-vdW-DF2 was 29% off, and misses). The 20 prefactors of desorption were 1.5 decades off, mostly too high, which only just passes, but is no better than guessing one value for all. The 16 free-energy barriers to a first reaction on metals were 26% off, mostly too low, which misses (rev-vdW-DF2 was 26% off, mostly too low, and misses). The 14 free-energy barriers to a layer's decomposition on metals were 51% off, mostly too high, which misses, and is no better than guessing one value for all (rev-vdW-DF2 was 50% off, and misses). The worst was four times too high, in a perfect layer that left its fragments no free site, and 3 more layers gave no value. The 10 chances that a precursor reacts at a collision were 4.2 decades off, too high in 8, which misses, and is no better than guessing one value for all (rev-vdW-DF2 was 4.0 decades off, too high in 8, and misses). About half of those references are our estimates from the dose that saturates a face, whereas the calculation is for its best site. The 12 chances that H₂ or CH₄ reacts at a collision with a metal were 1.6 decades off, too high in 12, which passes (rev-vdW-DF2 was 1.0 decades off, too high in 10, and passes). The 43 full layers' densities were 27% off, which misses. On metals the outcome was right for 42 of 43 molecules that react on heating, and 18 of 27 that leave whole, which misses. Another 5 of its slowest cases hadn't ended. No rate was checked for a precursor of Mo, Ru or Hf, on a native oxide, or for any precursor on a layer.", "In r²SCAN+rVV10, 39 bound states moved by 0.02 eV on average (1% of the binding), and by 0.2 eV at most. The tops of 34 fastest reactions moved by 0.11 eV (11% of the barrier): four were lower by 0.1 to 0.5 eV, and three were higher, the worst by 0.8 and 1.2 eV. Once a slower reaction's top fell by 0.5 eV, which made it the fastest. Both searches share their potentials and their rules for sites, so they can miss the same path.", "Outside the rates, energies are electronic ones, extrapolated to no smearing, with no zero-point, thermal or entropy terms and no spin–orbit coupling. They hold for this slab and coverage, and the slab's size wasn't varied for this case.", "The face is one ideal slab, without steps, defects or impurities other than any that its description names, and it carries one such molecule in each cell.", "These are calculated steps on ideal slabs, and no forecast of whether or where a film grows, even where the methods agree. A rule that we built on such steps called 22 of 50 published cases of selective deposition rightly (44%), where always saying “no selectivity” gets 25.", "The Si₃N₄ slab isn't in its lowest form. The values here count from the slab as it was prepared, unless they say otherwise."], "doubts": ["This is one patch of 1.2 nm² of one glass, whose sites differ from each other and from other patches'. Its top has tetrahedra that share an edge, which may be unusually reactive."], "binding": {"value": {"quantity": "adsorption energy, which is negative where it binds. With its sign turned it's the barrier to desorption, if none lies in the way of adsorption", "eV": {"r²SCAN+rVV10": -0.8, "HSE06-D3(BJ)": -0.92, "optB88-vdW": -0.89, "rev-vdW-DF2": -0.74, "ωB97M-V": -0.82}, "agreement": "The slab's 5 methods with dispersion agree on the sign, and span 0.18 eV, or 23% of r²SCAN+rVV10's value."}, "relaxed_poses_above_the_lowest_in_r²SCAN+rVV10_eV": "0.00, 0.00, 0.00, 0.00, 0.09, 0.10, 0.21. These are the relaxations' own energies, before any search for a lower magnetic state.", "held_by": "1 hydrogen bond between its S and the face's H and 1 hydrogen bond between its H and the face's N", "shortest_distances_Å": {"its S to the face's H": 2.67, "its H to the face's N": 2.38}, "states": {"the surface alone": {"bonded_neighbours_Å": {"N57": "Si52 1.75, Si42 1.76, Si69 1.78", "H104": "N103 1.01"}, "bader_charges_e": {"N57": -2.38, "H104": 0.37}, "gap_eV": {"r²SCAN+rVV10": 3.77, "HSE06-D3(BJ)": 4.4}, "band_edges_from_the_vacuum_eV": {"r²SCAN+rVV10": {"highest_filled": -4.53, "lowest_empty": -0.76}, "HSE06-D3(BJ)": {"highest_filled": -5.15, "lowest_empty": -0.75}}, "dipole_e_Å": 0.48}, "the free molecule": {"bonded_neighbours_Å": {"S106": "H110 1.34, C107 1.82", "H115": "S109 1.34"}, "bader_charges_e": {"S106": 0.0, "H115": -0.04}, "homo_lumo_gap_eV": {"r²SCAN+rVV10": 5.4, "HSE06-D3(BJ)": 5.88}}, "the bound molecule": {"bonded_neighbours_Å": {"N57": "Si42 1.76, Si52 1.76, Si69 1.78", "H104": "N103 1.02", "S106": "H110 1.35, C107 1.83", "H115": "S109 1.35"}, "bader_charges_e": {"N57": -2.37, "H104": 0.39, "S106": -0.04, "H115": 0.02, "sum over the atoms from the gas": -0.03}, "gap_eV": {"r²SCAN+rVV10": 3.92, "HSE06-D3(BJ)": 4.68}, "dipole_e_Å": 0.15}}, "vibrations": {"method": "r²SCAN+rVV10, harmonic, with imaginary wavenumbers written as negative", "moving_atoms": "C2H6S2", "zero_point_energy_less_the_reactants_eV": 0.03, "wavenumbers_per_cm": [3131, 3107, 3059, 3051, 2629, 2575, 1456, 1446, 1310, 1295, 1230, 1183, 1057, 1037, 912, 797, 747, 690, 676, 432, 336, 302, 229, 157, 106, 77, 73, 52, 43, 31]}, "positions_Å": "Si42 1.38 -3.79 11.10; Si52 4.13 -2.91 11.61; N57 2.45 -2.86 12.13; Si69 1.55 -1.48 12.82; N103 0.76 1.80 14.84; H104 1.47 1.64 15.54; S106 3.53 0.43 16.73; C107 2.79 -1.22 16.47; C108 3.85 -2.23 16.05; S109 3.18 -3.88 15.63; H110 3.75 0.66 15.42; H111 2.01 -1.12 15.72; H112 2.34 -1.50 17.42; H113 4.39 -1.86 15.18; H114 4.57 -2.38 16.85; H115 2.85 -3.62 14.35"}, "reactions": [{"sort": "condensation of its S–H with the face's N–H group", "equation": "NH₂* + ethanedithiol → C₂H₅S₂* + NH₃", "reacting_bonds": {"where_the_path's_search_began": "in place of an NH₂ bonded to one Si", "bonds_to_form": ["H110–N103", "Si71–S106"], "bonds_to_break": ["S106–H110"], "bonds_free_to_break_or_stay": ["Si71–N103"]}, "outcome": "One saddle was found on the path. The product has a lower form, which DFT relaxed from another start, and the way to it wasn't calculated. DFT relaxed another start at this site to a minimum with the by-product still adsorbed, and that gives the products on the surface. No way to it was joined.", "doubts": ["Some of these results are doubtful; see the notes after them."], "values": [{"quantity": "barrier, from the bound molecule to the highest saddle", "eV": {"r²SCAN+rVV10": 0.92, "HSE06-D3(BJ)": 0.91, "optB88-vdW": 0.91, "rev-vdW-DF2": 0.83, "ωB97M-V": 1.02}, "agreement": "The slab's 5 methods with dispersion span 0.19 eV, or 21% of r²SCAN+rVV10's value."}, {"quantity": "energy of the highest saddle, from the reactants apart", "eV": {"r²SCAN+rVV10": 0.12, "HSE06-D3(BJ)": -0.01, "optB88-vdW": 0.02, "rev-vdW-DF2": 0.09, "ωB97M-V": 0.2}, "agreement": "The slab's 5 methods with dispersion lie on both sides of zero, and span 0.21 eV, or 175% of r²SCAN+rVV10's value."}, {"quantity": "reaction energy with all the products on the surface, from the reactants apart", "eV": {"r²SCAN+rVV10": -0.72, "HSE06-D3(BJ)": -0.91, "optB88-vdW": -0.83, "rev-vdW-DF2": -0.72, "ωB97M-V": -0.72}, "agreement": "The slab's 5 methods with dispersion agree on the sign, and span 0.19 eV, or 26% of r²SCAN+rVV10's value."}, {"quantity": "reaction energy with the by-product in the gas, from the reactants apart", "eV": {"r²SCAN+rVV10": -0.2, "HSE06-D3(BJ)": -0.37, "optB88-vdW": -0.29, "rev-vdW-DF2": -0.23, "ωB97M-V": -0.2}, "agreement": "The slab's 5 methods with dispersion agree on the sign, and span 0.17 eV, or 85% of r²SCAN+rVV10's value."}, {"quantity": "the same, with the product in its settled form", "eV": {"r²SCAN+rVV10": -0.31, "HSE06-D3(BJ)": -0.48, "optB88-vdW": -0.41, "rev-vdW-DF2": -0.34, "ωB97M-V": -0.32}, "agreement": "The slab's 5 methods with dispersion agree on the sign, and span 0.17 eV, or 55% of r²SCAN+rVV10's value."}, {"quantity": "desorption energy of the by-product, which includes the surface's relaxation afterwards, with no barrier searched for", "eV": {"r²SCAN+rVV10": 0.52, "HSE06-D3(BJ)": 0.54, "optB88-vdW": 0.54, "rev-vdW-DF2": 0.49, "ωB97M-V": 0.52}, "agreement": "The slab's 5 methods with dispersion agree on the sign, and span 0.05 eV, or 10% of r²SCAN+rVV10's value."}], "notes": ["Where two minima follow each other on the path, the saddle between them wasn't located. They can differ in conformation or in bonding."], "states": [{"state": "the path's start", "is": "a minimum", "energy_eV": -0.69, "lengths_Å": {"H110–N103": 2.01, "Si71–S106": 4.2, "S106–H110": 1.37, "Si71–N103": 1.73}, "bonded_neighbours_Å": {"Si71": "N103 1.73, N66 1.74, N70 1.78, N58 1.81", "N103": "H104 1.01, H105 1.01, Si71 1.73", "S106": "H110 1.37, C107 1.82", "H110": "S106 1.37"}, "bader_charges_e": {"Si71": 3.18, "N103": -1.53, "S106": -0.17, "H110": 0.12, "sum over the atoms from the gas": -0.04}, "gap_eV": {"r²SCAN+rVV10": 3.81, "HSE06-D3(BJ)": 4.43}, "dipole_e_Å": 0.48}, {"state": "intermediate 1", "is": "a minimum", "energy_eV": -0.51, "lengths_Å": {"H110–N103": 1.15, "Si71–S106": 3.81, "S106–H110": 1.87, "Si71–N103": 1.81}}, {"state": "the saddle", "is": "a saddle", "energy_eV": 0.12, "lengths_Å": {"H110–N103": 1.02, "Si71–S106": 2.72, "S106–H110": 2.52, "Si71–N103": 1.87}, "angles_deg": {"S106–H110–N103": 111, "Si71–N103–H110": 113, "H110–S106–Si71": 55, "N103–Si71–S106": 80}, "imaginary_wavenumber_per_cm": 82, "bonded_neighbours_Å": {"Si71": "N66 1.74, N70 1.76, N103 1.87, N58 1.91, S106 2.72", "N103": "H110 1.02, H105 1.03, H104 1.05, Si71 1.87", "S106": "C107 1.82, Si71 2.72", "H110": "N103 1.02"}, "bader_charges_e": {"Si71": 3.09, "N103": -1.41, "S106": -0.58, "H110": 0.43}, "gap_eV": {"r²SCAN+rVV10": 3.55, "HSE06-D3(BJ)": 4.12}, "dipole_e_Å": 0.27}, {"state": "the path's end", "is": "a minimum", "energy_eV": 0.06, "lengths_Å": {"H110–N103": 1.01, "Si71–S106": 2.36, "S106–H110": 2.64, "Si71–N103": 1.92}, "bonded_neighbours_Å": {"Si71": "N70 1.77, N66 1.78, N103 1.92, N58 1.99, S106 2.36", "N103": "H110 1.01, H104 1.03, H105 1.04, Si71 1.92", "S106": "C107 1.83, Si71 2.36", "H110": "N103 1.01"}, "bader_charges_e": {"Si71": 3.06, "N103": -1.36, "S106": -0.64, "H110": 0.4}, "gap_eV": {"r²SCAN+rVV10": 3.75, "HSE06-D3(BJ)": 4.38}, "dipole_e_Å": 0.47}, {"state": "the surface after the step", "is": "a minimum", "lengths_Å": {"Si71–S106": 2.17}, "bonded_neighbours_Å": {"Si71": "N66 1.75, N70 1.77, N58 1.80, S106 2.17", "S106": "C107 1.83, Si71 2.17"}, "bader_charges_e": {"Si71": 3.06, "S106": -0.75}, "gap_eV": {"r²SCAN+rVV10": 3.87, "HSE06-D3(BJ)": 4.55}, "band_edges_from_the_vacuum_eV": {"r²SCAN+rVV10": {"highest_filled": -4.72, "lowest_empty": -0.85}, "HSE06-D3(BJ)": {"highest_filled": -5.36, "lowest_empty": -0.8}}, "dipole_e_Å": 0.36}, {"state": "the leaving gas", "is": "a molecule of NH₃", "lengths_Å": {"H110–N103": 1.01}, "bonded_neighbours_Å": {"N103": "H105 1.01, H110 1.01, H104 1.01", "H110": "N103 1.01"}, "bader_charges_e": {"N103": -1.05, "H110": 0.35}, "homo_lumo_gap_eV": {"r²SCAN+rVV10": 6.23, "HSE06-D3(BJ)": 6.76}}, {"state": "the settled product", "bonded_neighbours_Å": {"Si71": "N66 1.75, N70 1.78, N58 1.79, S106 2.16", "S106": "C107 1.83, Si71 2.16"}, "bader_charges_e": {"Si71": 3.06, "S106": -0.75}, "gap_eV": {"r²SCAN+rVV10": 3.85, "HSE06-D3(BJ)": 4.54}, "dipole_e_Å": 0.37}, {"state": "the products together on the surface", "bonded_neighbours_Å": {"Si71": "N66 1.75, N70 1.76, N58 1.79, S106 2.18", "N103": "H104 1.01, H110 1.01, H105 1.02", "S106": "C107 1.83, Si71 2.18", "H110": "N103 1.01"}, "bader_charges_e": {"Si71": 3.06, "N103": -1.1, "S106": -0.75, "H110": 0.36}, "gap_eV": {"r²SCAN+rVV10": 3.79, "HSE06-D3(BJ)": 4.4}, "dipole_e_Å": 0.48}], "vibrations_at_its_top": {"method": "r²SCAN+rVV10, harmonic, with imaginary wavenumbers written as negative", "moving_atoms": "C2H10N2S2Si", "zero_point_energy_less_the_reactants_eV": 0.12, "wavenumbers_per_cm": [3559, 3507, 3446, 3242, 3086, 3037, 3022, 2969, 2845, 2395, 1639, 1589, 1549, 1457, 1445, 1363, 1314, 1276, 1183, 1143, 995, 976, 965, 915, 904, 889, 789, 679, 673, 664, 647, 630, 569, 556, 497, 419, 394, 366, 327, 302, 276, 248, 239, 192, 173, 128, 91, 77, 65, 44, -84]}, "positions_Å": {"the saddle": "N58 -0.20 1.36 12.26; N66 2.17 2.70 12.56; N70 2.37 -0.08 13.31; Si71 1.37 1.36 13.33; N103 0.25 1.04 14.79; H104 -0.56 1.71 14.69; H105 -0.09 0.07 14.67; S106 2.97 2.23 15.35; C107 3.01 0.99 16.69; C108 4.42 0.58 17.10; S109 5.33 -0.15 15.71; H110 0.72 1.15 15.68; H111 2.48 0.09 16.35; H112 2.50 1.38 17.57; H113 4.97 1.45 17.46; H114 4.39 -0.17 17.89; H115 4.73 0.71 14.84", "the surface after the step": "N58 -0.24 1.36 12.26; N66 2.21 2.69 12.61; N70 2.34 -0.04 13.30; Si71 1.27 1.36 13.24; S106 0.69 1.69 15.31; C107 1.58 0.43 16.29; C108 2.75 1.00 17.06; S109 4.19 1.38 16.01; H111 1.89 -0.38 15.63; H112 0.84 0.04 16.99; H113 2.46 1.90 17.61; H114 3.12 0.27 17.78; H115 3.49 2.00 15.05"}, "notes_on_the_results": {"doubts": ["S106–H110 parted between the path's start and intermediate 1, where no saddle was located, so the saddles given are those of other parts of the step."]}}, {"sort": "scission of its S–H bond", "equation": "ethanedithiol → C₂H₅S₂* + H*, by S–H scission, opening one of the face's Si–N bonds", "reacting_bonds": {"where_the_path's_search_began": "with the molecule's H brought to an NH bonded to two Si, and its S to a Si atom bonded to four N and one Si, across the bond between those", "bonds_to_form": ["H115–N72", "S109–Si69"], "bonds_to_break": ["S109–H115", "N72–Si69"]}, "outcome": "Two saddles were found on the path. Another proposed path has a saddle 0.12 eV lower in r²SCAN+rVV10, but was passed over, as its product was poorer or its other stages higher or not found.", "values": [{"quantity": "barrier, from the bound molecule to the highest saddle", "eV": {"r²SCAN+rVV10": 0.57, "HSE06-D3(BJ)": 0.6, "optB88-vdW": 0.6, "rev-vdW-DF2": 0.53, "ωB97M-V": 0.77}, "agreement": "The slab's 5 methods with dispersion span 0.24 eV, or 42% of r²SCAN+rVV10's value."}, {"quantity": "energy of the highest saddle, from the reactants apart", "eV": {"r²SCAN+rVV10": -0.23, "HSE06-D3(BJ)": -0.33, "optB88-vdW": -0.29, "rev-vdW-DF2": -0.2, "ωB97M-V": -0.04}, "agreement": "The slab's 5 methods with dispersion agree on the sign, and span 0.29 eV, or 126% of r²SCAN+rVV10's value."}, {"quantity": "reaction energy with all the products on the surface, from the reactants apart", "eV": {"r²SCAN+rVV10": -0.71, "HSE06-D3(BJ)": -0.83, "optB88-vdW": -0.79, "rev-vdW-DF2": -0.66, "ωB97M-V": -0.65}, "agreement": "The slab's 5 methods with dispersion agree on the sign, and span 0.18 eV, or 25% of r²SCAN+rVV10's value."}], "notes": ["Where two minima follow each other on the path, the saddle between them wasn't located. They can differ in conformation or in bonding."], "states": [{"state": "saddle 1", "is": "a saddle", "energy_eV": -0.23, "lengths_Å": {"H115–N72": 1.25, "S109–Si69": 3.62, "S109–H115": 1.73, "N72–Si69": 1.82}, "angles_deg": {"S109–H115–N72": 164, "Si69–N72–H115": 103, "H115–S109–Si69": 36, "N72–Si69–S109": 54}, "imaginary_wavenumber_per_cm": 726, "bonded_neighbours_Å": {"Si69": "N50 1.72, N70 1.72, N57 1.75, N72 1.82, Si59 2.46", "N72": "H90 1.02, H115 1.25, Si69 1.82, Si59 1.84", "S109": "H115 1.73, C108 1.82", "H115": "N72 1.25, S109 1.73"}, "bader_charges_e": {"Si69": 3.17, "N72": -1.81, "S109": -0.51, "H115": 0.41, "sum over the atoms from the gas": -0.23}, "gap_eV": {"r²SCAN+rVV10": 3.42, "HSE06-D3(BJ)": 4.08}, "dipole_e_Å": -0.15}, {"state": "the path's end", "is": "a minimum", "energy_eV": -0.71, "lengths_Å": {"H115–N72": 1.01, "S109–Si69": 2.17, "S109–H115": 2.32, "N72–Si69": 3.31}, "bonded_neighbours_Å": {"Si69": "N50 1.74, N70 1.75, N57 1.77, S109 2.17", "N72": "H90 1.01, H115 1.01, Si59 1.73", "S109": "C108 1.83, Si69 2.17", "H115": "N72 1.01"}, "bader_charges_e": {"Si69": 3.07, "N72": -1.57, "S109": -0.72, "H115": 0.4, "sum over the atoms from the gas": -0.34}, "gap_eV": {"r²SCAN+rVV10": 3.89, "HSE06-D3(BJ)": 4.63}, "dipole_e_Å": 0.15}]}], "rates": {"about": "Rates are by transition-state theory, from each named method's energies on r²SCAN+rVV10's structures, with a value for each temperature. The spread is the range of the methods' logarithms. rev-vdW-DF2 and optB88-vdW are close kin, so their agreement shows little. Gases are ideal, with their translation, rigid rotation, symmetry number and spin. Calculated vibrations are r²SCAN+rVV10's harmonic ones, of the whole molecule and of the surface's light atoms that it engages. A small imaginary one counts as real, and any under 50 cm⁻¹ is raised to that. Estimated vibrations come from a rule of ours, which turns a gas's rigid motions into soft vibrations and is fitted to calculated ones, so their prefactors are only typical ones. On 919 calculated states, most of them outside that fit, it misses the free energy's thermal part by 12% on average (about 13-fold in a rate at 280 °C), and by far more with bulky ligands, so it's shifted to match a like calculated state where there is one. Every site is taken to cover 0.2 nm², to match the calculated one, to ignore its neighbours and to trap each molecule that strikes it while it's empty. Desorption follows from that by detailed balance. “At once” marks a constant over kT/h, about 10¹³ s⁻¹, where this theory fails and no spread is given. A reaction's rate is how fast an unreacted site is converted for good, if that were its only reaction. A product can fall back until its by-product leaves, or until a further step uses it up, which is assumed to take a second. Only the time that a site spends unreacted is counted, so a rate can exceed that step's. The rate includes the wait for a molecule, so it can't exceed the collisions, and methods that all reach that limit may still differ on the barrier. Tunnelling, other conformers and a weakly bound molecule's free gliding are left out, so the spread isn't the whole error. These are single steps on an ideal face, and not rates of growth.", "celsius": [150, 250, 350, 450], "gas_pressure_Pa": 10, "log10_collisions_with_a_site_per_second": [4.4, 4.4, 4.3, 4.3], "the_whole_molecule": {"vibrations": "calculated", "entropy_of_adsorption_J_per_mol_K_at_250_C_and_1_bar": -159, "desorption": {"log10_prefactor_per_second_at_250_C": 16.5, "arrhenius_activation_energy_eV_at_250_C": {"r²SCAN+rVV10": 0.69, "rev-vdW-DF2": 0.63, "optB88-vdW": 0.77, "HSE06-D3(BJ)": 0.81, "ωB97M-V": 0.71}, "log10_rate_constant_per_second": {"r²SCAN+rVV10": [8.2, 9.8, 10.9, 11.6], "rev-vdW-DF2": [9.0, 10.4, 11.4, 12.1], "optB88-vdW": [7.2, 9.0, 10.2, 11.0], "HSE06-D3(BJ)": [6.8, 8.7, 9.9, 10.8], "ωB97M-V": [8.0, 9.7, 10.7, 11.5], "spread": [2.2, 1.7, 1.5, 1.3]}}, "log10_share_of_sites_taken_if_it_did_not_react": {"r²SCAN+rVV10": [-3.8, -5.5, -6.5, -7.3], "rev-vdW-DF2": [-4.6, -6.1, -7.1, -7.8], "optB88-vdW": [-2.8, -4.6, -5.8, -6.7], "HSE06-D3(BJ)": [-2.4, -4.3, -5.6, -6.5], "ωB97M-V": [-3.6, -5.3, -6.4, -7.2], "spread": [2.2, 1.8, 1.5, 1.3]}}, "reactions": [{"equation": "NH₂* + ethanedithiol → C₂H₅S₂* + NH₃", "vibrations": "calculated", "over_its_transition_state_from_the_bound_molecule": {"log10_prefactor_per_second_at_250_C": 11.0, "arrhenius_activation_energy_eV_at_250_C": {"r²SCAN+rVV10": 0.96, "rev-vdW-DF2": 0.88, "optB88-vdW": 0.96, "HSE06-D3(BJ)": 0.96, "ωB97M-V": 1.06}, "log10_rate_constant_per_second": {"r²SCAN+rVV10": [-0.5, 1.7, 3.2, 4.2], "rev-vdW-DF2": [0.5, 2.5, 3.9, 4.8], "optB88-vdW": [-0.4, 1.8, 3.2, 4.3], "HSE06-D3(BJ)": [-0.4, 1.8, 3.2, 4.3], "ωB97M-V": [-1.7, 0.8, 2.4, 3.6], "spread": [2.2, 1.7, 1.5, 1.2]}}, "log10_reverse_rate_constant_per_second": {"r²SCAN+rVV10": [0.7, 2.5, 3.8, 4.7], "rev-vdW-DF2": [1.0, 2.8, 4.0, 4.9], "optB88-vdW": [0.5, 2.4, 3.7, 4.6], "HSE06-D3(BJ)": [0.0, 1.9, 3.3, 4.3], "ωB97M-V": [-0.3, 1.8, 3.1, 4.1], "spread": [1.3, 1.0, 0.9, 0.8]}, "desorption_of_its_by_product": {"log10_prefactor_per_second_at_250_C": 14.8, "arrhenius_activation_energy_eV_at_250_C": {"r²SCAN+rVV10": 0.41, "rev-vdW-DF2": 0.38, "optB88-vdW": 0.43, "HSE06-D3(BJ)": 0.42, "ωB97M-V": 0.41}, "log10_rate_constant_per_second": {"r²SCAN+rVV10": [9.9, 10.9, 11.5, 11.9], "rev-vdW-DF2": [10.3, 11.1, 11.7, 12.1], "optB88-vdW": [9.6, 10.6, 11.3, 11.7], "HSE06-D3(BJ)": [9.7, 10.7, 11.3, 11.8], "ωB97M-V": [9.9, 10.8, 11.5, 11.9], "spread": [0.7, 0.5, 0.4, 0.4]}}, "log10_chance_that_a_colliding_molecule_reacts_before_it_leaves": {"r²SCAN+rVV10": [-8.7, -8.1, -7.7, -7.4], "rev-vdW-DF2": [-8.5, -7.9, -7.5, -7.2], "optB88-vdW": [-7.6, -7.2, -7.0, -6.7], "HSE06-D3(BJ)": [-7.3, -6.9, -6.7, -6.5], "ωB97M-V": [-9.7, -8.9, -8.3, -7.9], "spread": [2.4, 2.0, 1.6, 1.4]}, "log10_rate_per_site_per_second_if_it_were_the_only_reaction": {"r²SCAN+rVV10": [-4.3, -3.8, -3.4, -3.1], "rev-vdW-DF2": [-4.0, -3.5, -3.2, -2.9], "optB88-vdW": [-3.2, -2.9, -2.6, -2.4], "HSE06-D3(BJ)": [-2.8, -2.6, -2.4, -2.2], "ωB97M-V": [-5.3, -4.5, -4.0, -3.6], "spread": [2.5, 1.9, 1.6, 1.4]}}, {"equation": "ethanedithiol → C₂H₅S₂* + H*, by S–H scission, opening one of the face's Si–N bonds", "note": "By r²SCAN+rVV10 at 150 °C its product mostly falls back, so its rate rests on the assumed further step, and would be higher if that is quicker.", "vibrations": "calculated and estimated", "over_its_transition_state_from_the_bound_molecule": {"log10_prefactor_per_second_at_250_C": 11.0, "log10_rate_constant_per_second": {"r²SCAN+rVV10": [4.3, 5.6, 6.4, 7.1], "rev-vdW-DF2": [4.7, 5.9, 6.7, 7.3], "optB88-vdW": [4.0, 5.3, 6.2, 6.9], "HSE06-D3(BJ)": [4.0, 5.3, 6.2, 6.9], "ωB97M-V": [1.9, 3.6, 4.8, 5.6], "spread": [2.8, 2.3, 1.9, 1.7]}}, "log10_rate_per_site_per_second_if_it_were_the_only_reaction": {"r²SCAN+rVV10": [-7.1, -8.5, -9.5, -10.1], "rev-vdW-DF2": [-7.6, -9.0, -9.8, -10.5], "optB88-vdW": [-6.1, -7.7, -8.8, -9.6], "HSE06-D3(BJ)": [-5.7, -7.4, -8.5, -9.3], "ωB97M-V": [-7.8, -9.1, -9.9, -10.6], "spread": [2.1, 1.7, 1.4, 1.3]}}]}, "run_times": ["placing of the adsorbate's starts, by geometry alone: 3 s on 4 vCPUs (AMD EPYC).", "relaxations with a learned potential, and not DFT, 2 runs (115 atoms): 1 to 33 s each on one shared H100.", "anneals by molecular dynamics, and relaxations with a learned potential, and not DFT, 3 runs (111 to 115 atoms): 32 to 95 s each on one shared H100.", "search for poses with the learned potential PET-MAD-S 1.6.0 and D3 (115 atoms): 1,260 s on 16 vCPUs (AMD EPYC).", "r²SCAN+rVV10 relaxation, with the learned potential PET-MAD choosing the steps, 15 runs (105 to 115 atoms): 28 to 124 s each on 16 vCPUs (AMD EPYC, Intel Xeon).", "r²SCAN+rVV10 single point, with a search for lower electronic states, 19 runs (105 to 115 atoms): 32 to 132 s each on 16 vCPUs (AMD EPYC, Intel Xeon).", "r²SCAN+rVV10 relaxation of a molecule in the DFT code, with the learned potential PET-MAD choosing the steps, 2 runs (4 to 10 atoms): 26 to 45 s each on 8 vCPUs (Intel Xeon).", "r²SCAN+rVV10 single point of a molecule in the DFT code, with a search for lower electronic states, 2 runs (4 to 10 atoms): 20 to 73 s each on 8 vCPUs (AMD EPYC, Intel Xeon).", "search for the step's paths with the learned potential PET-MAD and D3(BJ), 2 runs (115 atoms): 7,495 to 19,240 s each on 16 vCPUs (AMD EPYC).", "first guesses at the step's saddles with the learned potential PET-MAD and D3(BJ), 2 runs (115 atoms): 357 to 617 s each on 16 vCPUs (AMD EPYC, Intel Xeon).", "searches for saddles and their ends with a learned potential, and not DFT, 6 runs (115 atoms): 32 to 369 s each on one shared H100.", "turning groups about their bonds, with no energies, 2 runs: 2 to 3 s each on 4 vCPUs (AMD EPYC).", "checks of the proposed structures with the learned potential PET-MAD and D3(BJ), 2 runs (115 atoms): 262 to 303 s each on 8 vCPUs (AMD EPYC).", "r²SCAN+rVV10 search for saddles and their ends in the DFT code, with the learned potential PET-MAD choosing the steps, 2 runs (115 atoms): 613 to 1,158 s each on 32 vCPUs (AMD EPYC).", "rev-vdW-DF2 single point of a molecule in the DFT code, with a search for lower electronic states, 2 runs (4 to 10 atoms): 14 to 28 s each on 8 vCPUs (AMD EPYC, Intel Xeon).", "optB88-vdW single point of a molecule in the DFT code, with a search for lower electronic states, 2 runs (4 to 10 atoms): 14 to 32 s each on 8 vCPUs (AMD EPYC, Intel Xeon).", "HSE06-D3(BJ) single point of a molecule in the DFT code, with a search for lower electronic states, 2 runs (4 to 10 atoms): 16 to 49 s each on 8 vCPUs (AMD EPYC, Intel Xeon).", "ωB97M-V single point of a molecule in the DFT code, with a search for lower electronic states, 2 runs (4 to 10 atoms): 33 to 131 s each on 8 vCPUs (AMD EPYC, Intel Xeon).", "rev-vdW-DF2 single point, with a search for lower electronic states, 4 runs (105 to 115 atoms): 24 to 204 s each on 16 vCPUs (AMD EPYC, Intel Xeon).", "optB88-vdW single point, with a search for lower electronic states, 4 runs (105 to 115 atoms): 23 to 139 s each on 16 vCPUs (AMD EPYC, Intel Xeon).", "HSE06-D3(BJ) single point, with a search for lower electronic states (105 atoms): 13 s on one H200.", "ωB97M-V single point, with a search for lower electronic states (105 atoms): 25 s on one H200.", "rev-vdW-DF2 single points on 5 structures in the DFT code, with a search for lower electronic states (115 atoms): 317 s on 16 vCPUs (Intel Xeon).", "optB88-vdW single points on 5 structures in the DFT code, with a search for lower electronic states (115 atoms): 168 s on 16 vCPUs (AMD EPYC).", "HSE06-D3(BJ) single points on 5 structures in the DFT code, with a search for lower electronic states (115 atoms): 1,311 s on 16 vCPUs (Intel Xeon).", "ωB97M-V single points on 5 structures in the DFT code, with a search for lower electronic states (115 atoms): 2,101 s on 16 vCPUs (AMD EPYC).", "r²SCAN+rVV10 search for saddles and their ends in the DFT code, with the learned potential PET-MAD choosing the steps (115 atoms): 1,494 s on 16 vCPUs (Intel Xeon).", "rev-vdW-DF2 single points on 4 structures in the DFT code, with a search for lower electronic states (115 atoms): 348 s on 16 vCPUs (Intel Xeon).", "optB88-vdW single points on 4 structures in the DFT code, with a search for lower electronic states (115 atoms): 142 s on 16 vCPUs (AMD EPYC).", "HSE06-D3(BJ) single points on 4 structures in the DFT code, with a search for lower electronic states (115 atoms): 737 s on 16 vCPUs (Intel Xeon).", "ωB97M-V single points on 4 structures in the DFT code, with a search for lower electronic states (115 atoms): 5,136 s on 16 vCPUs (Intel Xeon).", "r²SCAN+rVV10 force constants by finite differences in the DFT code, 10 runs (105 to 115 atoms): 205 to 1,001 s each on 16 vCPUs (AMD EPYC, Intel Xeon).", "r²SCAN+rVV10 force constants by finite differences in the DFT code, 2 runs (4 to 10 atoms): 159 to 361 s each on 8 vCPUs (Intel Xeon).", "HSE06-D3(BJ) single point, with a search for lower electronic states, 3 runs (111 to 115 atoms): 126 to 493 s each on 16 vCPUs (AMD EPYC, Intel Xeon).", "ωB97M-V single point, with a search for lower electronic states, 3 runs (111 to 115 atoms): 301 to 402 s each on 16 vCPUs (AMD EPYC)."]}